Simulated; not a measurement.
{"formula": "Ba2ZnSb2", "space_group": "Cmc2_1", "property": "relaxed structure and formation energy", "method": {"name": "r²SCAN+rVV10", "program": "dft"}, "notes": ["A learned potential took the relaxation's first steps, and DFT finished it. No distortion of lower symmetry was looked for, except any that an order of spins or orbitals brings, so the crystal may be unstable against one.", "The values with spin–orbit coupling rest on a further run, with no atom moved. All the others leave it out.", "The hull is built from a list of measured and predicted phases of these elements, in the same method. Most of those were relaxed by a learned potential and then loosely by DFT, which in a few left the potential's cell as it was.", "A label such as Ba1 counts that element's sites, in the structure's order.", "The formation energy is relative to bcc Ba, hcp Zn and rhombohedral Sb.", "Without spin–orbit coupling, a narrow gap in r²SCAN+rVV10 of a compound of Sb, Te, Hg or Tl can be too wide as well as too narrow.", "With spin–orbit coupling a gap in r²SCAN+rVV10 is usually too narrow, so it needn't be nearer the real one than the gap without."], "caution": "Some of these results are doubtful; see the notes after them.", "values": {"formation_energy_eV_per_atom": -1.014, "energy_above_hull_meV_per_atom": 61, "cohesive_energy_eV_per_atom": 3.36, "band_gap_eV": 0.55, "gap_is_direct": true, "least_direct_gap_eV": 0.55, "density_g_per_cm3": 5.39, "volume_Å3_per_atom": 35.97, "magnetic_order": "none", "formation_energy_with_spin_orbit_eV_per_atom": -1.016, "band_gap_with_spin_orbit_eV": 0.45, "least_direct_gap_with_spin_orbit_eV": 0.45, "dimensions_of_bonding": 3, "is_polar": true, "nearest_neighbours_Å": {"Zn–Sb": 2.79, "Ba–Sb": 3.36}, "neighbours": {"Ba1": "6 Sb at 3.36 to 3.89 Å, 4 Zn (2 at 3.42 and 2 at 3.96 Å) and 1 Ba at 4.14 Å", "Ba2": "5 Sb (1 at 3.40, 2 at 3.45 and 2 at 3.56 Å), 1 Zn at 3.94 Å and 1 Ba at 4.14 Å", "Zn": "4 Sb (2 at 2.79, 1 at 2.95 and 1 at 2.97 Å) and 5 Ba (2 at 3.42, 1 at 3.94 and 2 at 3.96 Å)", "Sb1": "2 Zn at 2.79 Å (118° apart) and 4 Ba (1 at 3.36, 1 at 3.40 and 2 at 3.45 Å) [1 more Ba at 3.89 Å]", "Sb2": "2 Zn at 2.95 and 2.97 Å (124° apart) and 6 Ba (2 at 3.41, 2 at 3.48 and 2 at 3.56 Å)"}, "lowest_mixture_of_other_formulas": [{"formula": "Ba5Sb4", "space_group": "Cmce", "share_of_atoms": 0.586, "formation_energy_eV_per_atom": -1.316, "structure_is_from": "the Materials Project"}, {"formula": "BaZn2Sb2", "space_group": "Pnma", "share_of_atoms": 0.349, "formation_energy_eV_per_atom": -0.667, "structure_is_from": "the Materials Project"}, {"formula": "BaZn13", "space_group": "Fm-3c", "share_of_atoms": 0.065, "formation_energy_eV_per_atom": -0.219, "structure_is_from": "the Materials Project"}], "energy_above_that_mixture_meV_per_atom": 4}, "measured": ["Measured on Ba2ZnSb2 (Ibam): volume 35.37 Å³/atom (200 K, diffraction)."], "structure": {"cell": {"a": 4.772, "b": 17.942, "c": 8.403}, "sites": [["Ba", "4a", 0, 0.0328, 0], ["Ba", "4a", 0, 0.2096, 0.3168], ["Zn", "4a", 0, 0.4134, 0.1423], ["Sb", "4a", 0, 0.1607, 0.7083], ["Sb", "4a", 0, 0.4373, 0.7944]], "relaxed_in": "r²SCAN+rVV10", "before_relaxation": {"source": "a calculated one from the Alexandria database", "space_group": "Cmc2_1", "cell": {"a": 4.82, "b": 18.13, "c": 8.561}, "sites": [["Ba", "4a", 0, 0.0321, 0], ["Ba", "4a", 0, 0.2097, 0.3237], ["Zn", "4a", 0, 0.4134, 0.1443], ["Sb", "4a", 0, 0.1609, 0.7105], ["Sb", "4a", 0, 0.4366, 0.7941]]}}, "notes_on_the_results": {"notes": ["With a gap as narrow as this crystal's, r²SCAN+rVV10 can put the wrong valley lowest, as it does in Ge.", "The crystal lies 61 meV per atom above another structure of this formula, a measured one (COD 4315626) in space group Ibam. That structure has a formation energy of −1.075 eV per atom and 35.4 Å³ per atom, and is listed with 10 atoms in its primitive cell. On its own mesh of k-points, that structure's gap is 0.5 eV in r²SCAN+rVV10 (a full calculation, which looks between those k-points, may find it up to 1 eV narrower, or closed).", "No moments survive from a start with parallel spins.", "The band gap is direct, at Γ."], "on_the_method": {"known_error": "On compounds with a large volume per atom in our tests, it missed measured formation enthalpies by 0.06 eV per atom and volumes by 1.7% on average. Its competing phases and elements may have used any of our builds. Put on one zero, their energies agreed within 0.13 meV per atom in nine of ten, but about one magnetic run in fifty ended in another state."}}, "run_times": {"relaxation_and_ground_state": ["The learned potential PET-MAD, first guess at the structure, which DFT may not use (10 atoms): 21 s on 4 vCPUs (AMD EPYC).", "r²SCAN+rVV10 single point, 2 runs (10 atoms): 12 s (40 k-points) and 17 s (24 k-points, spin-polarised) on 4 vCPUs (AMD EPYC).", "r²SCAN+rVV10 single point (10 atoms, 192 k-points): 9 s on 16 vCPUs (AMD EPYC).", "r²SCAN+rVV10 relaxation, 2 runs (10 atoms): 13 s (144 k-points, 2 steps) and 15 s (48 k-points, 6 steps) on 16 vCPUs (AMD EPYC).", "r²SCAN+rVV10 single point with band energies (10 atoms, 80 k-points, bands at 102 k-points): 20 s on 16 vCPUs (AMD EPYC).", "r²SCAN+rVV10 single point with band energies (10 atoms, 80 k-points, bands at 16 k-points): 21 s on 4 vCPUs (AMD EPYC).", "r²SCAN+rVV10+SOC single point with band energies, 2 runs (10 atoms, 40 k-points): 15 s (bands at 10 k-points) and 27 s (with a search for the band edges over many further k-points) on 16 vCPUs (AMD EPYC).", "Together these used 31 vCPU-minutes."]}}